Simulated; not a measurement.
{"formula": "Fe2RuGaC", "space_group": "P4/mmm", "property": "relaxed structure and formation energy", "method": {"name": "r²SCAN", "program": "dft", "known_error": "On magnetic metals in our tests, it missed measured formation enthalpies by 0.08 eV per atom and volumes by 2% on average. Its competing phases and elements may have used any of our builds. Put on one zero, their energies agreed within 0.13 meV per atom in nine of ten, but about one magnetic run in fifty ended in another state."}, "notes": ["A learned potential took the relaxation's first steps, and DFT finished it. No distortion of lower symmetry was looked for, except any that an order of spins or orbitals brings, so the crystal may be unstable against one.", "The hull is built from a list of measured and predicted phases of these elements, in the same method. Most of those were relaxed by a learned potential and then loosely by DFT, which in a few left the potential's cell as it was.", "In our tests the cohesive energies of 22 transition metals missed by 0.4 eV per atom on average, and a compound carries its elements' errors in proportion.", "The states at the Fermi level are averaged over about 0.1 eV.", "Our list of phases has no other structure of this formula, so none was compared.", "r²SCAN puts the magnetic metals Cr, Fe and Co too low in energy beside many of their compounds, so one that has been made can seem unstable, most of all where that element is among its competing phases. In our tests, the formation energies of CoSb, Co₂P, Zr₂Co, HfCo₂, FeGe, FeSi and Cr₃Si lay about 0.1 to 0.2 eV per atom above measured ones, but those of Pt's alloys with Cr or Fe (CrPt₃, FePt, FePt₃ and Fe₃Pt) lay about as far below.", "r²SCAN can give a metal moments that are too large, or that the real one lacks, and can choose the wrong order."], "caution": "Some of these results are doubtful; see the notes after them.", "structure": {"cell": {"a": 3.816, "c": 4.041}, "sites": [["Fe", "2e", 0, 0.5, 0.5], ["Ru", "1a", 0, 0, 0], ["Ga", "1c", 0.5, 0.5, 0], ["C", "1b", 0, 0, 0.5]], "relaxed_in": "r²SCAN", "before_relaxation": {"source": "a calculated one from the Alexandria database", "space_group": "P4/mmm", "cell": {"a": 3.791, "c": 4.052}, "sites": [["Fe", "2e", 0, 0.5, 0.5], ["Ru", "1a", 0, 0, 0], ["Ga", "1c", 0.5, 0.5, 0], ["C", "1b", 0, 0, 0.5]]}}, "values": {"formation_energy_eV_per_atom": 0.045, "energy_above_hull_meV_per_atom": 193, "cohesive_energy_eV_per_atom": 5.17, "band_gap_eV": 0.0, "states_at_fermi_level_per_eV_per_atom": 0.81, "unenhanced_sommerfeld_coefficient_mJ_per_K2_per_mol_of_atoms": 1.91, "density_g_per_cm3": 8.31, "volume_Å3_per_atom": 11.77, "magnetic_order": "antiferromagnetic", "kind_of_order_is_decided_in_this_method": true, "net_moment_μB_per_formula_unit": 0.0, "dimensions_of_bonding": 3, "is_polar": false, "nearest_neighbours_Å": {"Fe–C": 1.91, "Ru–C": 2.02, "Ru–Ga": 2.7}, "neighbours": {"Fe": "2 C at 1.91 Å (180° apart), 4 Fe at 2.70 Å, 4 Ru at 2.78 Å and 4 Ga at 2.78 Å", "Ru": "2 C at 2.02 Å (180° apart), 4 Ga at 2.70 Å and 8 Fe at 2.78 Å", "Ga": "4 Ru at 2.70 Å and 8 Fe at 2.78 Å [cuboctahedron]", "C": "4 Fe at 1.91 Å and 2 Ru at 2.02 Å [CFe₄Ru₂ octahedron]"}, "shortest_distances_of_other_pairs_Å": {"Ru–Ru": 3.82, "Ga–Ga": 3.82}, "lowest_mixture_of_other_formulas": [{"formula": "Fe", "share_of_atoms": 0.333}, {"formula": "Ru2FeGa", "space_group": "Fm-3m", "share_of_atoms": 0.267, "formation_energy_eV_per_atom": -0.226, "structure_is_from": "the Materials Project"}, {"formula": "RuGa2", "space_group": "Fddd", "share_of_atoms": 0.2, "formation_energy_eV_per_atom": -0.439, "structure_is_from": "the Materials Project"}, {"formula": "C", "share_of_atoms": 0.2}], "energy_above_that_mixture_meV_per_atom": 193}, "notes_on_the_results": {"notes": ["The formation energy is relative to ferromagnetic bcc Fe, hcp Ru, α-Ga and graphite.", "In its magnetic order, a distortion strains the crystal by up to 2.3%, which is averaged out in the structure that is given."]}, "run_times": {"relaxation_and_ground_state": ["The learned potential PET-OMat, first guess at the structure, which DFT may not use (5 atoms): 10 s on 4 vCPUs (AMD EPYC).", "r²SCAN single point, 19 runs: from 8 s (5 atoms, 720 k-points, light settings) to 49 s (10 atoms, 384 k-points, spin-polarised, light settings) on 4 vCPUs (Intel Xeon), summing to 6.4 min.", "r²SCAN single point, 8 runs (spin-polarised): from 18 s (20 atoms, 180 k-points, light settings) to 31 s (10 atoms, 768 k-points) on 16 vCPUs (Intel Xeon), summing to 3.0 min.", "r²SCAN relaxation (5 atoms, 640 k-points, spin-polarised, 7 steps): 25 s on 4 vCPUs (Intel Xeon).", "r²SCAN relaxation, 3 runs (spin-polarised): from 26 s (10 atoms, 300 k-points, 6 steps) to 40 s (20 atoms, 192 k-points, 5 steps) on 16 vCPUs (Intel Xeon), summing to 1.7 min.", "r²SCAN single point with band energies (10 atoms, 768 k-points, bands at 315 k-points, spin-polarised): 42 s on 16 vCPUs (Intel Xeon).", "Together these used 1.9 vCPU-hours."]}}